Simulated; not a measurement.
{"formula": "Co2Ni3Ir", "space_group": "C2/m", "property": "relaxed structure and formation energy", "method": {"name": "r²SCAN", "program": "dft", "known_error": "On magnetic metals in our tests, it missed measured formation enthalpies by 0.08 eV per atom and volumes by 2% on average. Its competing phases and elements may have used any of our builds. Put on one zero, their energies agreed within 0.13 meV per atom in nine of ten, but about one magnetic run in fifty ended in another state."}, "notes": ["A learned potential took the relaxation's first steps, and DFT finished it. No distortion of lower symmetry was looked for, except any that an order of spins or orbitals brings, so the crystal may be unstable against one.", "The values with spin–orbit coupling rest on a further run, with no atom moved and the spins started along c. All the others leave it out.", "The hull is built from a list of measured and predicted phases of these elements, in the same method. Most of those were relaxed by a learned potential and then loosely by DFT, which in a few left the potential's cell as it was.", "In our tests the cohesive energies of 22 transition metals missed by 0.4 eV per atom on average, and a compound carries its elements' errors in proportion.", "The states at the Fermi level are averaged over about 0.1 eV.", "A label such as Co1 counts that element's sites, in the structure's order.", "The formation energy is relative to ferromagnetic fcc Co (lower in r²SCAN than its usual form), ferromagnetic fcc Ni and fcc Ir.", "Our list of phases has no other structure of this formula, so none was compared.", "r²SCAN puts the magnetic metals Cr, Fe and Co too low in energy beside many of their compounds, so one that has been made can seem unstable, most of all where that element is among its competing phases. In our tests, the formation energies of CoSb, Co₂P, Zr₂Co, HfCo₂, FeGe, FeSi and Cr₃Si lay about 0.1 to 0.2 eV per atom above measured ones, but those of Pt's alloys with Cr or Fe (CrPt₃, FePt, FePt₃ and Fe₃Pt) lay about as far below.", "The magnetic orders were compared without spin–orbit coupling, which is strong on Ir, and can change which is lowest.", "r²SCAN can give a metal moments that are too large, or that the real one lacks, and can choose the wrong order."], "values": {"formation_energy_eV_per_atom": 0.032, "energy_above_hull_meV_per_atom": 55, "cohesive_energy_eV_per_atom": 5.06, "band_gap_eV": 0.0, "states_at_fermi_level_per_eV_per_atom": 0.96, "unenhanced_sommerfeld_coefficient_mJ_per_K2_per_mol_of_atoms": 2.25, "density_g_per_cm3": 11.82, "volume_Å3_per_atom": 11.39, "magnetic_order": "ferromagnetic", "kind_of_order_is_decided_in_this_method": true, "net_moment_μB_per_formula_unit": 6.79, "formation_energy_with_spin_orbit_eV_per_atom": 0.029, "band_gap_with_spin_orbit_eV": 0.0, "states_at_fermi_level_with_spin_orbit_per_eV_per_atom": 0.97, "dimensions_of_bonding": 3, "is_polar": false, "nearest_neighbours_Å": {"Co–Co": 2.42, "Ni–Ni": 2.43, "Co–Ni": 2.44, "Co–Ir": 2.54}, "neighbours": {"Co1": "3 Ni (2 at 2.44 and 1 at 2.54 Å), 5 Co (2 at 2.51, 2 at 2.57 and 1 at 2.68 Å) and 4 Ir (2 at 2.54 and 2 at 2.57 Å) [anticuboctahedron]", "Co2": "6 Co (2 at 2.42, 2 at 2.51 and 2 at 2.57 Å), 5 Ni (2 at 2.46, 2 at 2.51 and 1 at 2.53 Å) and 1 Ir at 2.56 Å [anticuboctahedron]", "Ni1": "9 Ni (1 at 2.43, 6 at 2.50 and 2 at 2.57 Å), 1 Co at 2.54 Å and 2 Ir at 2.56 Å [anticuboctahedron]", "Ni2": "7 Ni at 2.46 to 2.59 Å, 2 Co at 2.51 Å and 3 Ir (1 at 2.54 and 2 at 2.56 Å) [anticuboctahedron]", "Ni3": "5 Co (2 at 2.44, 2 at 2.46 and 1 at 2.53 Å) and 7 Ni (1 at 2.46, 4 at 2.50 and 2 at 2.57 Å) [anticuboctahedron]", "Ir": "5 Co (2 at 2.54, 1 at 2.56 and 2 at 2.57 Å), 5 Ni (1 at 2.54 and 4 at 2.56 Å) and 2 Ir at 2.57 Å [anticuboctahedron]"}, "lowest_mixture_of_other_formulas": [{"formula": "CoNi", "space_group": "Pmma", "share_of_atoms": 0.667, "formation_energy_eV_per_atom": -0.024, "structure_is_from": "our own calculations"}, {"formula": "NiIr", "space_group": "I4_1/amd", "share_of_atoms": 0.333, "formation_energy_eV_per_atom": -0.021, "structure_is_from": "Alexandria"}], "energy_above_that_mixture_meV_per_atom": 55}, "structure": {"cell": {"a": 15.292, "b": 2.571, "c": 8.189, "beta": 121.93}, "sites": [["Co", "4i", 0.0617, 0, 0.4299], ["Co", "4i", 0.2719, 0, 0.4012], ["Ni", "4i", 0.0549, 0, 0.9343], ["Ni", "4i", 0.2803, 0, 0.901], ["Ni", "4i", 0.3901, 0, 0.7643], ["Ir", "4i", 0.3899, 0, 0.2665]], "relaxed_in": "r²SCAN", "before_relaxation": {"source": "a calculated one from the Alexandria database", "space_group": "C2/m", "cell": {"a": 15.51, "b": 2.581, "c": 8.241, "beta": 121.9}, "sites": [["Co", "4i", 0.0591, 0, 0.4305], ["Co", "4i", 0.2739, 0, 0.4037], ["Ni", "4i", 0.0541, 0, 0.9328], ["Ni", "4i", 0.2797, 0, 0.899], ["Ni", "4i", 0.3888, 0, 0.7606], ["Ir", "4i", 0.3891, 0, 0.2649]]}}, "run_times": {"relaxation_and_ground_state": ["The learned potential PET-OMat, first guess at the structure, which DFT may not use (12 atoms): 9 s on 4 vCPUs (Intel Xeon).", "r²SCAN single point (12 atoms, 81 k-points, spin-polarised): 14 s on 4 vCPUs (AMD EPYC).", "r²SCAN single point, 52 runs: from 10 s (12 atoms, 375 k-points, light settings) to 87 s (24 atoms, 400 k-points, spin-polarised) on 16 vCPUs, summing to 31 min.", "r²SCAN relaxation, 4 runs (spin-polarised): from 58 s (12 atoms, 320 k-points, 5 steps) to 5.1 min (24 atoms, 192 k-points, 5 steps) on 16 vCPUs (Intel Xeon), summing to 10 min.", "r²SCAN single point with band energies, 2 runs (12 atoms, 640 k-points, bands at 232 k-points, spin-polarised): 62 to 69 s each on 16 vCPUs (Intel Xeon).", "r²SCAN single point with density of states (12 atoms, 144 k-points, 1,152-point k-mesh for the density of states, spin-polarised): 28 s on 16 vCPUs (Intel Xeon).", "r²SCAN+SOC single point with density of states (12 atoms, 144 k-points, 1,152-point k-mesh for the density of states): 2.7 min on 16 vCPUs (Intel Xeon).", "Together these used 12 vCPU-hours."]}}